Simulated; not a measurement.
{"formula": "BaCa(CO3)2", "space_group": "P2_1/m", "property": "effective masses", "method": {"name": "r²SCAN without spin–orbit coupling or phonons, as the bare bands' conductivity masses, averaged over each edge's carriers at 300 K", "program": "The DFT code and BoltzTraP2 26.3.1", "known_error": "In our tests against HSE06 with spin–orbit coupling, r²SCAN's mean masses were 8% off for the electrons of 12 semiconductors and 13% off for the holes of nine, which were mostly too light."}, "notes": ["A carrier's mass is the harmonic mean over directions.", "The distance to the next band is the least at one k-point, among the states within 0.1 eV of the edge.", "Coordinates of k are in the reciprocal axes of the conventional cell.", "The remaining notes are on the crystal's structure and ground state.", "The gap in r²SCAN is typically 20 to 30% too narrow, by our tests."], "values": {"electron_mass_mₑ": 1.7, "electron_masses_by_direction_mₑ": {"along b": 1.1, "at 24° from c": 1.4, "at 24° from the normal to the bc plane": 5.1}, "electron_density_of_states_mass_mₑ": 2.1, "effective_density_of_conduction_states_at_300_K_per_cm3": 7.6e+19, "conduction_bottom_at": "zone-boundary point k = (0.5, 0, −0.5)", "distance_to_the_next_conduction_band_eV": 0.03, "hole_mass_mₑ": 3.0, "hole_masses_by_direction_mₑ": {"along b": 1.7, "at 11° from a": 2.7, "at 11° from the normal to the ab plane": 22}, "hole_density_of_states_mass_mₑ": 3.7, "effective_density_of_valence_states_at_300_K_per_cm3": 1.8e+20, "valence_top_at": "zone-boundary point k = (0.5, 0, 0)", "distance_to_the_next_valence_band_eV": 0.12}, "structure": {"cell": {"a": 6.54, "b": 5.248, "c": 8.093, "beta": 106.2}, "sites": [["Ba", "2e", 0.2102, 0.25, 0.3518], ["Ca", "2e", 0.3038, 0.25, 0.8767], ["C", "2e", 0.7478, 0.25, 0.399], ["C", "2e", 0.7531, 0.25, 0.8854], ["O", "2e", 0.64, 0.25, 0.5086], ["O", "2e", 0.9374, 0.25, 0.8638], ["O", "4f", 0.1923, 0.5382, 0.6538], ["O", "4f", 0.3475, 0.5393, 0.1064]], "relaxed_in": "r²SCAN", "starting_structure": "a measured one from the Crystallography Open Database"}, "ground_state": {"method": "r²SCAN", "program": "dft", "energy_above_hull_meV_per_atom": 0, "magnetic_order": "none"}, "run_times": {"this_property": ["r²SCAN single point with band energies, 5 runs (20 atoms, 36 k-points): from 10 s (bands at 63 k-points) to 42 s (bands at 320 k-points) on 16 vCPUs (AMD EPYC), summing to 1.9 min.", "BoltzTraP2, band interpolation and Boltzmann transport (20 atoms, 6 bands, 570 irreducible k-points): 6 s on 4 vCPUs (Intel Xeon).", "Together these used 31 vCPU-minutes."]}}